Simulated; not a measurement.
{"formula": "BaCuGa2Si", "space_group": "Imm2", "property": "electric field gradients and quadrupole couplings", "method": {"name": "r²SCAN", "program": "dft", "known_error": "In our tests on 74 crystals, 83 quadrupole couplings of various elements lay typically 10% from the measured ones, and within 25% four times in five, though small ones can be far off."}, "notes": ["The gradients are for atoms at rest. Vzz is the tensor's principal value of largest size. A coupling is the size of eQVzz/h, for the isotope's tabulated quadrupole moment Q (Stone, IAEA, INDC(NDS)-0833, 2021). A site's number counts its element's sites in the structure's order."], "caution": "Some of these results are doubtful; see the notes after them.", "values": {"sites": {"Ba": {"Vzz_1e21_V_per_m2": 3.19, "asymmetry": 0.05, "isotope": "137Ba", "quadrupole_coupling_size_MHz": 18.2, "highest_NQR_line_MHz": 9.1}, "Cu": {"Vzz_1e21_V_per_m2": -2.59, "asymmetry": 0.77, "Vzz_axis": "along c", "isotope": "63Cu", "quadrupole_coupling_size_MHz": 13.8, "highest_NQR_line_MHz": 7.55}, "Ga1": {"Vzz_1e21_V_per_m2": 1.53, "asymmetry": 0.44, "isotope": "69Ga", "quadrupole_coupling_size_MHz": 6.34, "highest_NQR_line_MHz": 3.27}, "Ga2": {"Vzz_1e21_V_per_m2": -5.07, "asymmetry": 0.07, "isotope": "69Ga", "quadrupole_coupling_size_MHz": 20.9, "highest_NQR_line_MHz": 10.5}, "Si": {"Vzz_1e21_V_per_m2": -2.41, "asymmetry": 0.4}}}, "structure": {"cell": {"a": 4.337, "b": 4.408, "c": 10.714}, "sites": [["Ba", "2a", 0, 0, 0], ["Cu", "2b", 0, 0.5, 0.2575], ["Ga", "2a", 0, 0, 0.6225], ["Ga", "2b", 0, 0.5, 0.7481], ["Si", "2a", 0, 0, 0.3748]], "relaxed_in": "r²SCAN", "starting_structure": "a calculated one from the Alexandria database"}, "ground_state": {"method": "r²SCAN", "program": "dft", "energy_above_hull_meV_per_atom": 82, "magnetic_order": "none"}, "notes_on_the_results": {"notes": ["By Löwdin's projections, Cu's d orbitals hold 9.72 electrons, and dxy + dx²−y² − (dxz + dyz)/2 − dz² is +0.01, with z along the axis of Vzz. These counts move charge from anions to cations, so they compare only between sites with like neighbours, and to about 0.03 electron. A positive imbalance makes Vzz more positive, but uneven p orbitals, which aren't counted, often outweigh it.", "At Ba, Ga1, Ga2 and Si, a coarser mesh of k-points may change the gradient by up to a quarter, or by 0.04 × 10²¹ V/m² where it is small."]}, "run_times": {"this_property": ["r²SCAN single point with electric field gradients (5 atoms, 3,840 k-points): 21 s on 16 vCPUs (AMD EPYC).", "r²SCAN single point with electric field gradients (5 atoms, 1,944 k-points): 49 s on 4 vCPUs (AMD EPYC).", "r²SCAN single point (5 atoms, 864 k-points): 37 s on 4 vCPUs (AMD EPYC).", "Together these used 11 vCPU-minutes."]}}